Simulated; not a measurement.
{"formula": "AgCu2SiF8", "space_group": "P-1", "property": "phonon spectrum", "method": {"name": "harmonic phonons by finite displacements in r²SCAN", "program": "The DFT code for the forces and phonopy 4.13 for the interpolation, with our own scripts for the force constants and sums", "known_error": "In our tests of r²SCAN on magnetic insulators, mostly with a U, the highest optical frequency at Γ, without any longitudinal shift, was typically 1% from the measured one and at worst 35% (17 crystals), and the entropy, which lacks the spins' part, up to 22% too low (4)."}, "notes": ["The force constants are from frozen waves at 8 distinct wavevectors, on a superlattice that is at least 8 Å across. The softest waves were calculated again with more k-points.", "The sums over the modes are given whether or not the crystal survives to each temperature, and leave out anharmonicity, thermal expansion and the spins' part.", "An instability between the calculated wavevectors could be missed, as could a weak one to a uniform strain.", "The Debye temperature is that of a Debye spectrum with the same mean frequency, and can lie far from the usual one, which rests on the sound waves.", "Wavevectors q are in the reciprocal axes of the conventional cell.", "The remaining notes are on the crystal's structure and ground state.", "r²SCAN can choose the wrong magnetic order, or give one to a crystal that really has none."], "caution": "Some of these results are doubtful; see the notes after them.", "structure": {"cell": {"a": 4.478, "b": 4.899, "c": 7.087, "alpha": 76.35, "beta": 81.3, "gamma": 78.99}, "sites": [["Ag", "1a", 0, 0, 0], ["Cu", "2i", 0.3841, 0.4982, 0.2165], ["Si", "1b", 0, 0, 0.5], ["F", "2i", 0.185, 0.8284, 0.6957], ["F", "2i", 0.272, 0.8336, 0.3512], ["F", "2i", 0.2031, 0.2689, 0.4623], ["F", "2i", 0.3623, 0.2987, 1.0042]], "relaxed_in": "r²SCAN", "starting_structure": "a calculated one from the Alexandria database"}, "values": {"has_imaginary_modes": false, "highest_frequency_cm-1": 743, "optical_frequencies_at_gamma_cm-1": [52, 59, 77, 82, 97, 108, 110, 130, 139, 144, 152, 155, 196, 256, 261, 276, 283, 288, 308, 345, 386, 400, 412, 430, 458, 474, 487, 488, 492, 668, 682, 707, 727], "frequencies_at_zone_boundary_cm-1": {"q = (1/2, 1/2, 0)": [23, 41, 69, 76, 81, 84, 90, 94, 121, 124, 135, 139, 158, 170, 189, 200, 219, 256, 274, 284, 294, 311, 346, 370, 374, 404, 432, 465, 477, 497, 503, 507, 670, 674, 722, 735], "q = (0, 0, 1/2)": [32, 43, 43, 55, 71, 83, 87, 91, 106, 121, 128, 130, 136, 148, 155, 212, 212, 263, 280, 285, 288, 330, 331, 392, 401, 408, 420, 458, 470, 486, 486, 500, 670, 682, 711, 734], "q = (0, 1/2, 0)": [34, 45, 60, 64, 71, 77, 92, 103, 106, 109, 125, 136, 147, 149, 165, 195, 208, 272, 289, 304, 307, 325, 327, 392, 396, 402, 416, 461, 469, 480, 498, 508, 668, 675, 719, 742], "q = (1/2, 1/2, 1/2)": [35, 42, 66, 76, 81, 88, 100, 104, 132, 134, 138, 141, 154, 163, 166, 192, 199, 256, 270, 298, 305, 322, 329, 371, 390, 396, 426, 464, 474, 496, 507, 508, 669, 675, 724, 736], "q = (0, 1/2, 1/2)": [36, 40, 58, 63, 66, 80, 80, 94, 101, 111, 120, 136, 144, 170, 194, 204, 219, 267, 283, 294, 298, 312, 352, 379, 386, 402, 426, 459, 470, 481, 499, 509, 669, 675, 723, 743], "q = (1/2, 0, 0)": [41, 47, 65, 72, 76, 80, 81, 89, 119, 130, 132, 153, 154, 159, 168, 205, 221, 242, 272, 280, 283, 317, 330, 384, 402, 406, 427, 462, 466, 497, 497, 506, 669, 676, 716, 733], "q = (1/2, 0, 1/2)": [41, 53, 55, 67, 71, 77, 95, 109, 121, 124, 126, 137, 157, 166, 166, 196, 242, 250, 257, 272, 288, 304, 347, 380, 399, 400, 435, 462, 470, 495, 497, 506, 668, 676, 717, 735]}, "dispersion_cm-1": {"(ζ, 0, 0)": {"ζ = 0": [0, 0, 0, 52, 59, 77, 82, 97, 108, 110, 130, 139, 144, 152, 155, 196, 256, 261, 276, 283, 288, 308, 345, 386, 400, 412, 430, 458, 474, 487, 488, 492, 668, 682, 707, 727], "ζ = 1/4*": [30, 32, 47, 50, 74, 79, 88, 102, 110, 122, 132, 138, 146, 156, 165, 197, 239, 254, 273, 281, 288, 311, 337, 390, 393, 411, 427, 462, 468, 491, 496, 499, 669, 680, 717, 724], "ζ = 1/2": [41, 47, 65, 72, 76, 80, 81, 89, 119, 130, 132, 153, 154, 159, 168, 205, 221, 242, 272, 280, 283, 317, 330, 384, 402, 406, 427, 462, 466, 497, 497, 506, 669, 676, 716, 733]}, "(0, ζ, 0)": {"ζ = 0": [0, 0, 0, 52, 59, 77, 82, 97, 108, 110, 130, 139, 144, 152, 155, 196, 256, 261, 276, 283, 288, 308, 345, 386, 400, 412, 430, 458, 474, 487, 488, 492, 668, 682, 707, 727], "ζ = 1/4*": [18, 39, 43, 62, 63, 75, 83, 96, 106, 114, 130, 140, 143, 145, 175, 186, 231, 271, 274, 292, 309, 311, 338, 386, 398, 409, 423, 460, 472, 479, 495, 502, 667, 680, 715, 733], "ζ = 1/2": [34, 45, 60, 64, 71, 77, 92, 103, 106, 109, 125, 136, 147, 149, 165, 195, 208, 272, 289, 304, 307, 325, 327, 392, 396, 402, 416, 461, 469, 480, 498, 508, 668, 675, 719, 742]}, "(0, 0, ζ)": {"ζ = 0": [0, 0, 0, 52, 59, 77, 82, 97, 108, 110, 130, 139, 144, 152, 155, 196, 256, 261, 276, 283, 288, 308, 345, 386, 400, 412, 430, 458, 474, 487, 488, 492, 668, 682, 707, 727], "ζ = 1/4*": [20, 29, 49, 50, 58, 79, 84, 95, 104, 116, 127, 138, 141, 149, 157, 197, 239, 262, 278, 283, 290, 316, 342, 389, 400, 411, 425, 458, 472, 486, 487, 497, 669, 682, 709, 731], "ζ = 1/2": [32, 43, 43, 55, 71, 83, 87, 91, 106, 121, 128, 130, 136, 148, 155, 212, 212, 263, 280, 285, 288, 330, 331, 392, 401, 408, 420, 458, 470, 486, 486, 500, 670, 682, 711, 734]}}, "density_of_states": {"bin_width_cm-1": 40, "percent_of_modes": [3, 11, 12, 11, 6, 3, 6, 8, 3, 6, 5, 6, 8, 0, 0, 0, 5, 2, 4]}, "mean_frequency_cm-1": 293, "mean_frequency_by_element_cm-1": {"Ag": 74, "Cu": 154, "Si": 548, "F": 323}, "debye_temperature_of_the_mean_frequency_K": 561, "widest_gap_cm-1": 156, "branch_groups": [{"branches": 23, "range_cm-1": [0, 352], "kinetic_energy_percent": {"F": 60, "Cu": 25, "Ag": 13}}, {"branches": 4, "range_cm-1": [370, 435], "kinetic_energy_percent": {"F": 94}}, {"branches": 5, "range_cm-1": [458, 511], "kinetic_energy_percent": {"F": 85, "Si": 13}}, {"branches": 2, "range_cm-1": [667, 685], "kinetic_energy_percent": {"F": 70, "Si": 29}}, {"branches": 2, "range_cm-1": [707, 743], "kinetic_energy_percent": {"Si": 59, "F": 41}}], "zero_point_energy_meV_per_atom": 54.4, "vibrational_free_energy_meV_per_atom": {"50 K": 54, "100 K": 50, "200 K": 35, "298 K": 12, "600 K": -98, "1000 K": -300}, "vibrational_entropy_J_per_K_mol_atoms": {"50 K": 3.7, "100 K": 9.3, "200 K": 19.0, "298 K": 26.6, "600 K": 42.1, "1000 K": 54.4}, "isochoric_heat_capacity_J_per_K_mol_atoms": {"50 K": 5.8, "100 K": 10.9, "200 K": 17.2, "298 K": 20.4, "600 K": 23.5, "1000 K": 24.4}, "isochoric_specific_heat_at_298_K_J_per_g_K": 0.589, "mean_on_site_force_constant_N_per_m": {"Ag": 47, "Cu": 131, "Si": 582, "F": 154}, "rms_displacement_along_one_axis_at_298_K_Å": null, "rms_displacement_along_one_axis_at_0_K_Å": null, "rms_displacement_by_axis_at_298_K_Å": null}, "ground_state": {"method": "r²SCAN", "program": "dft", "energy_above_hull_meV_per_atom": 78, "magnetic_order": "ferromagnetic", "kind_of_order_is_decided_in_this_method": false}, "notes_on_the_results": {"notes": ["With so small a gap the electrons are smeared by 0.15 eV, as a metal's are, which can put some of them across it.", "The band gap in r²SCAN is too small for Born charges, so the LO–TO splitting is left out near Γ, and the top of each band of modes may be too low. So may the highest frequency, and any gap between the bands may be too wide or not be real.", "No mode is imaginary at the wavevectors that were calculated. Between them the interpolation dips to 6i cm⁻¹ in a few modes, which is probably its own error.", "The zone's boundary is listed only where a wave doubles the cell. The softest mode there has 54% of its kinetic energy on Ag, 26% on Cu and 17% on F. Ag moves furthest.", "The displacements are unsettled and may be far off, and the sums at 50 to 200 K are less sure than the rest, since they rest on the longest waves, which the interpolation makes too soft.", "The forces are those of its calculated ferromagnetic order at 0 K.", "The dispersion's lines are in the reciprocal axes of the conventional cell, and run from Γ up to the wave that doubles the primitive cell. A point with * is interpolated, which is least sure for the lowest branches, and can make a real mode imaginary. On a superlattice under 10 Å across, a low mode with * can be off by half or more, as one was in our test of HfVGe. Here the interpolation may well make the lowest modes too soft. Without the LO–TO splitting, its longitudinal modes may be too low at ζ = 0, and any interpolated point is less sure.", "The remaining notes are on the crystal's structure and ground state.", "The magnetic order is undecided, since the lowest states are too close to rank with confidence.", "Without a U, the gap in r²SCAN of a compound with moments on an open d shell can be several times too narrow."]}, "run_times": {"this_property": ["r²SCAN single point, 221 runs (spin-polarised): from 38 s (12 atoms, 512 k-points) to 4.6 min (24 atoms, 480 k-points) on 16 vCPUs (AMD EPYC), summing to 6.7 h.", "phonopy, phonon spectrum and thermal properties from given force constants (12 atoms): 3 s on 4 vCPUs (AMD EPYC).", "phonopy, phonon density of states from given force constants (12 atoms): 2 s on 4 vCPUs (AMD EPYC).", "phonopy, phonon dispersion from given force constants (12 atoms): 1 s on 4 vCPUs (AMD EPYC).", "Together these used 107 vCPU-hours."]}}